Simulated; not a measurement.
{"formula": "PbSn3Te4", "space_group": "Pm-3m", "property": "a calculation that gave no result", "of": {"calculation": "band gap's change with temperature"}, "method": {"name": "the non-adiabatic theory of Allen, Heine and Cardona, with r²SCAN's electrons and harmonic phonons from displaced atoms in a supercell", "program": "dft"}, "notes": ["The remaining notes are on the crystal's structure and ground state.", "Without spin–orbit coupling, the gap in r²SCAN+rVV10 of a compound of Pb, Bi or Po can be far wider than the real one, as it is in PbTe and Bi₂Te₃."], "structure": {"cell": {"a": 6.375}, "sites": [["Pb", "1a", 0, 0, 0], ["Sn", "3c", 0, 0.5, 0.5], ["Te", "1b", 0.5, 0.5, 0.5], ["Te", "3d", 0.5, 0, 0]], "relaxed_in": "r²SCAN+rVV10", "starting_structure": "an ordered model of a disordered alloy, made by putting other elements into a structure from the Materials Project or the Crystallography Open Database and relaxing it with the learned potential PET-OMat"}, "ground_state": {"method": "r²SCAN+rVV10", "program": "dft", "energy_above_hull_meV_per_atom": 5, "magnetic_order": "none"}, "notes_on_the_results": {"notes": ["The long polar waves need the crystal's Born charges, which couldn't be had. In r²SCAN the least direct gap is under 0.3 eV, which is too small for us to rely on the response to a field."]}, "run_times": {"this_calculation": ["r²SCAN single point (8 atoms, 128 k-points): 5 s on 4 vCPUs (AMD EPYC).", "r²SCAN DFPT permittivity and Born charges with their ground state (8 atoms, 128 k-points, 686-point k-mesh for the density and further k-points of its own for the field's response): 44 s on 16 vCPUs (AMD EPYC).", "The learned potential PET-OMAD, relaxation, and quasi-harmonic phonons in supercells (8-atom unit cell): 56 s on 4 vCPUs (AMD EPYC).", "r²SCAN+rVV10 single point, 4 runs (8 atoms, 500 k-points): 8 to 15 s each on 4 vCPUs, summing to 47 s.", "r²SCAN+rVV10 single point with band energies, 4 runs (8 atoms, 5×5×5 k-mesh, bands at 36 k-points): 11 to 12 s each on 4 vCPUs, summing to 46 s.", "The learned potential PET-MAD, relaxation, and quasi-harmonic phonons in supercells (8-atom unit cell): 80 s on 4 vCPUs (AMD EPYC).", "The learned potential PET-OMat, relaxation, and quasi-harmonic phonons in supercells (8-atom unit cell): 62 s on 4 vCPUs (AMD EPYC).", "Together these used 31 vCPU-minutes."]}}